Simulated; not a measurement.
{"material": "W(110) on HfSiO₄(100) (zircon structure)", "family": "metal films on oxides and halides", "design": {"metal": "W(110)", "substrate": "HfSiO4(100)"}, "interface": "W(110) on HfSiO₄(100) (zircon structure)", "metal_structure": "bcc", "model": "A clean film on a clean face, at 0 K. It is strained to a common cell with at least six of its atoms to a layer, and never to a smaller one or a multiple of that, even where the two lattices match, so it usually meets the face at many different sites. The work of adhesion is the work to part them, or twice the metal's surface energy if that is less. The contact angle follows from it by the Young–Dupré equation.", "method": "r²SCAN+rVV10 with PAW at 450 eV, in the DFT code. The learned potential PET-MAD searched for the face's reconstruction and the film's placing, and DFT relaxed the lowest that it found, with the ceramic's lower half held and the film's outer layers rigid. There is no dipole correction. Each material's crystal and surface energy, and an insulator's band edges, were calculated once beforehand, and aren't among this design's timed runs.", "check_against_measurements": {"summary": "The work of adhesion was compared with published wetting, mostly read at second hand (Harding 1970, Ogino 1973, Li 1992, Gladkikh 2015, and others). Nearly all is of liquid drops, whose works were divided by 0.78, the median ratio of the liquids' measured tensions to the calculated surface energies. On 46 pairs, changes were 0.73 J/m² off, against 0.84 for predicting none, but changes of substrate alone were no better than predicting none, and Fe, Co and Ni on silica came out about 1 J/m² too low. So the least change is supported only for a change of metal. A single contact angle, fitted to all pairs, does better, at 0.60. Pairs that reacted in the laboratory were left out, though some are allowed here, such as Ti on MgO. The angle was not scored, and the height and the barrier are unchecked. Three pairs that were found later, on Y₂O₃ and BaTiO₃, were missed by 0.4 to 0.6 J/m², and leave those figures nearly as they are. Only 16 of the listed crystals were compared, so the rest are unchecked, as are films of Sb, Bi and compounds.", "properties": {"work of adhesion": {"bar": "missed, with an error in a change of 0.73 J/m² where at most 0.45 was allowed, and 73% of signs right where 80% were needed", "least_change_taken_as_resolved": "0.8 J/m²"}}, "failed": {"a work of adhesion's change between two substrates": "an error in a change of 0.68 J/m², against a bar of 0.45 and 0.60 for predicting no change"}}, "work_of_adhesion_J_per_m2": 1.52, "work_to_part_J_per_m2": 1.52, "work_to_part_before_sides_relax_J_per_m2": 2.02, "work_to_part_by_PET_MAD_J_per_m2": 0.96, "given_back_as_sides_relax_J_per_m2": {"film": 0.05, "ceramic": 0.45}, "contact_angle_degrees": 128, "metal_surface_energy_J_per_m2": 3.91, "ceramic_surface_energy_mean_of_both_faces_J_per_m2": 1.37, "first_layer_above_highest_ceramic_atom_angstrom": 1.94, "first_layer_to_nearest_ceramic_atom": {"W–O": {"least_angstrom": 2.03, "mean_angstrom": 2.75, "film_atoms": 11, "film_atoms_near_the_least": 4, "near_means_within_angstrom": 0.35}, "W–Hf": {"least_angstrom": 3.4, "mean_angstrom": 3.59, "film_atoms": 11, "film_atoms_near_the_least": 8, "near_means_within_angstrom": 0.35}, "W–Si": {"least_angstrom": 3.42, "mean_angstrom": 3.61, "film_atoms": 11, "film_atoms_near_the_least": 9, "near_means_within_angstrom": 0.35}}, "in_the_top_angstrom_of_a_cell_of_the_bare_face": "2 O", "area_angstrom2": 78.3, "film_principal_strains": [0.0596, -0.049], "angle_as_laid_between_film_shortest_in_plane_bond_and_face_shortest_repeat_degrees": 39.5, "k_mesh": [4, 2, 1], "electron_barrier_with_HSE06_edges_eV": 2.53, "ceramic_HSE06_gap_on_its_mesh_eV": 7.3, "barrier_range_over_the_middle_atoms_eV": 0.4, "barrier_definition": "The bulk's HSE06 conduction edge, lined up on the electrostatic potential at the slab's middle atoms, less the slab's r²SCAN+rVV10 Fermi level. The range is the span of those atoms' line-ups. That span is between single sites of a thin, relaxed slab, and isn't the mean's error. In 173 test designs the innermost atoms alone moved the mean by at most about 0.25 eV.", "bulk_HSE06_and_r2SCAN_edges_seconds_on_16_CPUs": 36, "structure_relaxed_by_PET_MAD": {"cell_angstrom": [[0.0, 6.567, 0.0], [-11.928, 0.0, 0.0], [0.0, 0.0, 28.571]], "elements": ["O", "O", "O", "O", "Hf", "Hf", "Si", "Si", "O", "O", "O", "O", "Hf", "Hf", "Si", "Si", "O", "O", "O", "O", "O", "O", "O", "O", "O", "O", "O", "O", "Hf", "Hf", "Si", "Si", "O", "O", "O", "O", "Hf", "Hf", "Si", "Si", "O", "O", "O", "O", "O", "O", "O", "O", "O", "O", "O", "O", "Hf", "Hf", "O", "O", "Si", "Si", "O", "O", "Hf", "Hf", "Si", "Si", "O", "O", "O", "O", "O", "O", "O", "O", "W", "W", "W", "W", "W", "W", "W", "W", "W", "W", "W", "W", "W", "W", "W", "W", "W", "W", "W", "W", "W", "W", "W", "W", "W", "W", "W", "W", "W", "W", "W", "W", "W", "W", "W", "W", "W", "W", "W", "W", "W", "W", "W", "W"], "positions_angstrom": [[-3.484, 1.641, 5.5], [-9.448, 1.641, 5.5], [-2.481, 4.925, 5.5], [-8.445, 4.925, 5.5], [-0.808, 4.925, 6.723], [-6.773, 4.925, 6.723], [-2.275, 1.642, 6.557], [-8.239, 1.642, 6.557], [-1.126, 2.825, 6.553], [-7.09, 2.825, 6.553], [-1.126, 0.458, 6.553], [-7.09, 0.458, 6.553], [-5.156, 1.642, 6.723], [-11.121, 1.642, 6.723], [-3.69, 4.925, 6.557], [-9.654, 4.925, 6.557], [-4.838, 6.108, 6.553], [-10.803, 6.108, 6.553], [-4.839, 3.742, 6.553], [-10.803, 3.742, 6.553], [-3.259, 1.642, 7.901], [-9.224, 1.642, 7.901], [-2.705, 4.925, 7.901], [-8.669, 4.925, 7.901], [-0.346, 4.925, 8.747], [-6.311, 4.925, 8.747], [-5.618, 1.642, 8.747], [-11.582, 1.642, 8.747], [-3.728, 1.642, 9.956], [-9.692, 1.642, 9.956], [-5.218, 4.925, 9.956], [-11.183, 4.925, 9.956], [-4.144, 6.139, 9.956], [-10.108, 6.139, 9.956], [-4.144, 3.711, 9.956], [-10.108, 3.711, 9.956], [-2.236, 4.925, 9.956], [-8.201, 4.925, 9.956], [-0.745, 1.642, 9.956], [-6.71, 1.642, 9.956], [-1.82, 2.856, 9.956], [-7.784, 2.856, 9.956], [-1.82, 0.427, 9.956], [-7.784, 0.427, 9.956], [-0.311, 4.899, 11.2], [-6.273, 4.909, 11.206], [-5.653, 1.672, 11.201], [-11.619, 1.662, 11.207], [-3.333, 1.675, 12.072], [-9.27, 1.699, 12.021], [-2.632, 4.901, 12.071], [-8.624, 4.878, 12.022], [-0.726, 4.937, 13.248], [-6.687, 4.951, 13.268], [-1.188, 2.862, 13.314], [-7.143, 2.866, 13.399], [-2.256, 1.64, 13.276], [-8.203, 1.636, 13.227], [-1.168, 0.443, 13.212], [-7.092, 0.454, 13.181], [-5.239, 1.641, 13.248], [-11.207, 1.628, 13.267], [-3.708, 4.936, 13.276], [-9.69, 4.941, 13.229], [-4.795, 6.134, 13.212], [-10.8, 6.124, 13.178], [-4.776, 3.715, 13.315], [-10.751, 3.712, 13.4], [-3.378, 1.527, 14.49], [-9.345, 1.506, 14.367], [-2.586, 5.055, 14.488], [-8.548, 5.075, 14.368], [-11.648, 6.027, 16.454], [-12.702, 8.404, 16.478], [-14.915, 6.582, 16.329], [-13.852, 10.772, 16.38], [-15.976, 8.96, 16.38], [-18.178, 7.145, 16.454], [-17.125, 11.333, 16.474], [-19.144, 9.546, 16.44], [-21.431, 7.78, 16.376], [-20.328, 11.954, 16.377], [-10.683, 10.187, 16.436], [-10.027, 5.7, 18.608], [-11.124, 8.086, 18.62], [-13.314, 6.284, 18.57], [-12.192, 10.479, 18.606], [-14.395, 8.681, 18.601], [-16.519, 6.886, 18.57], [-15.439, 11.056, 18.601], [-17.641, 9.259, 18.606], [-19.808, 7.472, 18.608], [-18.709, 11.652, 18.618], [-20.882, 9.87, 18.578], [-11.664, 5.989, 20.836], [-12.748, 8.377, 20.836], [-14.917, 6.586, 20.836], [-13.832, 10.765, 20.836], [-16.001, 8.974, 20.836], [-18.17, 7.183, 20.836], [-17.086, 11.362, 20.836], [-19.254, 9.571, 20.836], [-21.423, 7.78, 20.836], [-20.339, 11.959, 20.836], [-10.579, 10.168, 20.836], [-10.037, 5.691, 23.071], [-11.121, 8.079, 23.071], [-13.29, 6.288, 23.071], [-12.206, 10.467, 23.071], [-14.375, 8.676, 23.071], [-16.543, 6.885, 23.071], [-15.459, 11.064, 23.071], [-17.628, 9.273, 23.071], [-19.796, 7.482, 23.071], [-18.712, 11.66, 23.071], [-20.881, 9.87, 23.071]]}, "structure_relaxed_by_DFT": {"cell_angstrom": [[0.0, 6.567, 0.0], [-11.928, 0.0, 0.0], [0.0, 0.0, 28.571]], "elements": ["O", "O", "O", "O", "Hf", "Hf", "Si", "Si", "O", "O", "O", "O", "Hf", "Hf", "Si", "Si", "O", "O", "O", "O", "O", "O", "O", "O", "O", "O", "O", "O", "Hf", "Hf", "Si", "Si", "O", "O", "O", "O", "Hf", "Hf", "Si", "Si", "O", "O", "O", "O", "O", "O", "O", "O", "O", "O", "O", "O", "Hf", "Hf", "O", "O", "Si", "Si", "O", "O", "Hf", "Hf", "Si", "Si", "O", "O", "O", "O", "O", "O", "O", "O", "W", "W", "W", "W", "W", "W", "W", "W", "W", "W", "W", "W", "W", "W", "W", "W", "W", "W", "W", "W", "W", "W", "W", "W", "W", "W", "W", "W", "W", "W", "W", "W", "W", "W", "W", "W", "W", "W", "W", "W", "W", "W", "W", "W"], "positions_angstrom": [[-3.484, 1.641, 5.5], [-9.448, 1.641, 5.5], [-2.481, 4.925, 5.5], [-8.445, 4.925, 5.5], [-0.808, 4.925, 6.723], [-6.773, 4.925, 6.723], [-2.275, 1.642, 6.557], [-8.239, 1.642, 6.557], [-1.126, 2.825, 6.553], [-7.09, 2.825, 6.553], [-1.126, 0.458, 6.553], [-7.09, 0.458, 6.553], [-5.156, 1.642, 6.723], [-11.121, 1.642, 6.723], [-3.69, 4.925, 6.557], [-9.654, 4.925, 6.557], [-4.838, 6.108, 6.553], [-10.803, 6.108, 6.553], [-4.839, 3.742, 6.553], [-10.803, 3.742, 6.553], [-3.259, 1.642, 7.901], [-9.224, 1.642, 7.901], [-2.705, 4.925, 7.901], [-8.669, 4.925, 7.901], [-0.346, 4.925, 8.747], [-6.311, 4.925, 8.747], [-5.618, 1.642, 8.747], [-11.582, 1.642, 8.747], [-3.728, 1.642, 9.956], [-9.692, 1.642, 9.956], [-5.218, 4.925, 9.956], [-11.183, 4.925, 9.956], [-4.144, 6.139, 9.956], [-10.108, 6.139, 9.956], [-4.144, 3.711, 9.956], [-10.108, 3.711, 9.956], [-2.236, 4.925, 9.956], [-8.201, 4.925, 9.956], [-0.745, 1.642, 9.956], [-6.71, 1.642, 9.956], [-1.82, 2.856, 9.956], [-7.784, 2.856, 9.956], [-1.82, 0.427, 9.956], [-7.784, 0.427, 9.956], [-0.32, 4.892, 11.18], [-6.29, 4.903, 11.178], [-5.644, 1.676, 11.18], [-11.602, 1.665, 11.178], [-3.332, 1.697, 12.036], [-9.262, 1.693, 11.996], [-2.632, 4.871, 12.034], [-8.63, 4.878, 11.997], [-0.736, 4.947, 13.259], [-6.691, 4.954, 13.256], [-1.182, 2.861, 13.297], [-7.16, 2.88, 13.374], [-2.25, 1.638, 13.235], [-8.199, 1.635, 13.213], [-1.178, 0.435, 13.11], [-7.091, 0.454, 13.132], [-5.229, 1.624, 13.259], [-11.201, 1.62, 13.255], [-3.714, 4.931, 13.234], [-9.694, 4.94, 13.214], [-4.786, 6.135, 13.11], [-10.802, 6.12, 13.132], [-4.78, 3.708, 13.294], [-10.732, 3.695, 13.376], [-3.376, 1.494, 14.442], [-9.357, 1.478, 14.338], [-2.587, 5.078, 14.437], [-8.536, 5.101, 14.339], [-11.652, 6.01, 16.413], [-12.725, 8.386, 16.429], [-14.917, 6.583, 16.281], [-13.857, 10.77, 16.356], [-15.974, 8.963, 16.355], [-18.178, 7.155, 16.413], [-17.104, 11.347, 16.43], [-19.151, 9.551, 16.415], [-21.426, 7.776, 16.348], [-20.33, 11.954, 16.349], [-10.678, 10.18, 16.416], [-10.025, 5.696, 18.576], [-11.133, 8.079, 18.587], [-13.305, 6.28, 18.548], [-12.197, 10.468, 18.576], [-14.389, 8.671, 18.565], [-16.524, 6.886, 18.548], [-15.44, 11.061, 18.566], [-17.633, 9.264, 18.575], [-19.806, 7.469, 18.576], [-18.697, 11.652, 18.587], [-20.879, 9.866, 18.545], [-11.662, 5.986, 20.8], [-12.746, 8.374, 20.8], [-14.915, 6.583, 20.8], [-13.831, 10.762, 20.8], [-16.0, 8.971, 20.8], [-18.168, 7.18, 20.8], [-17.084, 11.359, 20.8], [-19.253, 9.568, 20.8], [-21.421, 7.777, 20.8], [-20.337, 11.956, 20.8], [-10.578, 10.165, 20.8], [-10.035, 5.687, 23.035], [-11.12, 8.075, 23.035], [-13.288, 6.284, 23.035], [-12.204, 10.463, 23.035], [-14.373, 8.672, 23.035], [-16.542, 6.881, 23.035], [-15.457, 11.06, 23.035], [-17.626, 9.269, 23.035], [-19.795, 7.478, 23.035], [-18.71, 11.657, 23.035], [-20.879, 9.866, 23.035]]}, "run_times": ["search of a film's placings with PET-MAD (116 atoms): 86 s on 16 vCPUs (Intel Xeon).", "r²SCAN+rVV10 relaxation of a slab, 5 runs (44 to 116 atoms): 37 to 220 s each on 16 vCPUs (AMD EPYC, Intel Xeon).", "r²SCAN+rVV10 levels of a slab (116 atoms): 63 s on 16 vCPUs (AMD EPYC)."]}